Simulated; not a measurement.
{"property": "XPS core-level shifts at a defect", "host": "hafnon, HfSiO₄", "formula": "HfSiO4", "space_group": "I4_1/amd", "defect": "a vacancy of O next to a vacancy of O", "symbol": "v_O–v_O(0)", "charge": 0, "series": ["Core-level shifts of the host's atoms around native defects in hafnon, HfSiO₄"], "method": "Every value is calculated by DFT, and not measured, in the plane-wave PAW program VASP 6.6.1. The cell has 180 sites, on a lattice from r²SCAN in our DFT code, with one mean-value k-point, a cutoff of 410 eV and the PAW files Hf_sv_GW, O and Si_GW. The start is the lowest state of this charge in an earlier search of many sites, shapes and spins, in r²SCAN and HSE06. Its relaxation is in the meta-GGA r²SCAN, as a closed shell. That state's bonds, charges and core levels are used to choose at most three atoms, within 5.5 Å of the defect. On that structure, r²SCAN, the screened hybrid HSE06 and the GGA PBEsol give each one's binding energy as the difference of two total energies (ΔSCF), without and with a whole core hole. Its electron leaves the cell, the valence electrons relax, and the atoms and the other core electrons are held. The hole has no spin, and there is no spin–orbit coupling. Such an energy holds a constant of the PAW file, so only its shift is given, from a reference in the same supercell. Our own code aligns each cell with the perfect one by its far atoms' core levels, and takes out the potential of a charged defect's images, as Kumagai and Oba's point charges (Phys. Rev. B 89, 195205) in the crystal's calculated static permittivity. Bader charges are from critic2, with the smooth valence density summed in the whole density's basins, so they can differ from all-electron ones. The warm-ups start from neutral atoms' density, which in a charged cell draws a harmless warning from VASP's mixer (BRMIX).", "definitions": "A positive shift is to a higher binding energy. It's that between two peaks of one sample, with one Fermi level, in the limit of few defects. A defect that moves the Fermi level also moves all the peaks together, which isn't counted. A charged defect's own potential is counted, with no screening by free carriers or by a nearby defect of the other sign. The initial-state part is from the Kohn–Sham core level in the ground state, and the screening part is the rest, which is negative where the electrons screen the hole better than at the reference. The final state is the one that an SCF with a closed shell reached, and there are no satellites, widths or intensities. Few atoms lie beside a dilute defect, so a shift doesn't show that its peak could be seen. A small v is a vacancy.", "lab_check": "This method missed its lab check, whose mark was a mean miss of 25%. On 36 shifts of a host's atom with one or two known bonds changed, r²SCAN's mean miss was 0.63 eV, or 56% of the measured shifts' mean size (59% in HSE06 and 52% in PBEsol). Of the 34 that were measured at 0.3 eV or more, it gave 33 the right sign and 1 almost no shift, but it gave the smaller shift of Si–H in silicon the wrong sign. All are lines of O, C, Si, Ge or As, so no metal's line was checked, and none was measured at a lone defect in a bulk crystal. They are of the same bond at a surface, at an interface or in a film, where its strain, screening and charge differ. Our shift was too large in 13 of the 14 where our defect was charged (mostly O–H), and too small in 15 of the 22 where it was neutral. On 6 shifts between two forms of a guest, mostly in heavily doped or implanted samples, r²SCAN's mean miss was 2.55 eV (89%), with every sign right. Most of that miss is from two shifts in SiO₂ between forms of opposite charge, which it made about 2.5 times too large.", "known_error": "In our tests in r²SCAN, a cell about twice as large moved 35 shifts at 16 charged defects by a mean 0.02 eV (1.5% of their mean size) and at most 0.08, and 12 shifts at 6 neutral ones by a mean 0.04 eV (6%) and at most 0.15, at a deep defect in silicon. A cutoff of 600 eV with harder PAW files for the light elements moved 20 shifts by a mean 0.01 eV (0.7%). Like atoms' core levels in the perfect cells differ by up to 0.04 eV, and mostly by under 0.01, so a shift of under 0.1 eV means little. Searching 61 defects again, with three times the random moves, found a lower state at 7 of their 183 stable charges (4%).", "notes": ["Any electrons in the empty site are counted in its neighbours' Bader charges, and can be shared out unevenly among like atoms, so only their sum is reliable.", "In our tests on a few gas molecules, this PAW file for Hf, with its frozen core, made Hf 4f shifts from the HfO₂ molecule's line about 0.3 eV (19%) larger than all-electron ΔSCF's in PySCF.", "In our tests on a few gas molecules, the frozen core of this PAW file for Si made Si 2p shifts about 10% larger than all-electron ΔSCF's in PySCF with bonds to F or Cl, and about 20% with bonds to O."], "lines": [{"line": "Hf 4f", "atom": "Hf4", "which": "the Hf whose bonds the defect changes most, or one of several such, which is on or near a site of its own, 2.2 Å from the nearest part of the defect", "neighbours_in_r²SCAN": "6 O at 2.10 to 2.30 Å", "Bader_charge_in_r²SCAN_e": 2.46, "against": "the line of Hf in the perfect crystal", "shift_eV": {"r²SCAN": -1.13, "HSE06": -1.18, "PBEsol": -1.0}, "agreement_between_methods": "The three methods agree on the sign. They span 0.18 eV, or 16% of their mean size.", "parts_in_r²SCAN_eV": {"initial_state": -0.49, "screening": -0.64}, "alignment_and_images_included_in_r²SCAN_eV": -0.07, "reference_sites_in_r²SCAN": [{"neighbours": "8 O at 2.12 to 2.26 Å", "Bader_charge_e": 2.74}]}, {"line": "O 1s", "atom": "O5", "which": "of the O at and around the defect, the one with the largest initial-state shift, which is on or near a site of its own, 2.4 Å from the nearest part of the defect", "neighbours_in_r²SCAN": "1 Si at 1.64 Å and 2 Hf at 2.11 to 2.20 Å", "Bader_charge_in_r²SCAN_e": -1.49, "against": "the line of O in the perfect crystal", "shift_eV": {"r²SCAN": 0.13, "HSE06": 0.13, "PBEsol": 0.13}, "agreement_between_methods": "The three methods agree on the sign. They span 0.00 eV, or 0% of their mean size.", "parts_in_r²SCAN_eV": {"initial_state": 0.27, "screening": -0.14}, "alignment_and_images_included_in_r²SCAN_eV": -0.07, "reference_sites_in_r²SCAN": [{"neighbours": "1 Si at 1.62 Å and 2 Hf at 2.12 to 2.26 Å", "Bader_charge_e": -1.48}]}, {"line": "Si 2p", "atom": "Si1", "which": "the Si whose bonds the defect changes most, or one of several such, which is on or near a site of its own, 1.5 Å from the nearest part of the defect", "neighbours_in_r²SCAN": "2 O at 1.70 Å", "Bader_charge_in_r²SCAN_e": 0.86, "against": "the line of Si in the perfect crystal", "shift_eV": {"r²SCAN": -2.04, "HSE06": -1.98, "PBEsol": -1.73}, "agreement_between_methods": "The three methods agree on the sign. They span 0.31 eV, or 16% of their mean size.", "parts_in_r²SCAN_eV": {"initial_state": -0.89, "screening": -1.15}, "alignment_and_images_included_in_r²SCAN_eV": -0.07, "reference_sites_in_r²SCAN": [{"neighbours": "4 O at 1.62 Å", "Bader_charge_e": 3.19}]}], "structure_in_r²SCAN": {"shape": "A 3-fold site of O is empty. A 3-fold site of O is empty. The two empty sites are 2.43 Å apart.", "largest_force_eV_per_Å": 0.01, "triplet_above_the_closed_shell_at_this_structure_and_k_point_eV": 2.21, "nearest_and_most_shifted_atoms": {"columns": "atom, x, y and z (Å from the defect's middle), Bader charge (e), and initial-state shift (eV; Hf 4f, O 1s and Si 2p) from its own site in the perfect crystal, or for one of the defect's own atoms from its reference", "rows": ["Si1 0.000 0.001 -0.887 +0.86 -0.89", "Hf2 0.002 3.300 0.412 +2.59 +0.03", "Hf3 -0.001 -3.300 0.412 +2.59 +0.03", "Hf4 0.000 0.000 1.865 +2.46 -0.49", "O5 -0.003 -2.078 2.246 -1.49 +0.27", "O6 0.003 2.078 2.246 -1.49 +0.27", "O7 1.206 0.000 -2.086 -1.47 -0.23", "O8 -1.206 0.001 -2.086 -1.47 -0.23", "O9 1.212 3.263 -1.473 -1.49 +0.08", "O10 -1.211 -3.263 -1.473 -1.49 +0.08", "O11 -1.211 3.263 -1.473 -1.49 +0.08", "O12 1.212 -3.263 -1.473 -1.49 +0.08", "O13 -2.063 0.002 1.463 -1.49 +0.06", "O14 2.064 -0.002 1.463 -1.49 +0.06", "O15 2.078 3.276 0.829 -1.48 +0.02", "O16 -2.077 -3.277 0.829 -1.48 +0.02", "Si17 -0.004 -3.270 3.376 +3.18 +0.13", "Si18 0.004 3.271 3.376 +3.18 +0.13"]}, "primitive_cell_Å": ["3.2906 3.2906 2.9854", "-3.2906 -3.2906 2.9854", "3.2906 -3.2906 -2.9854"], "supercell_matrix": [[3, 1, 1], [-1, 0, 2], [-2, -3, -2]], "nearest_image_Å": 13.7}, "run_times": ["r²SCAN relaxation in VASP, with core levels and a triplet's single point (178 atoms): 1,085 s on 16 vCPUs (Intel Xeon).", "r²SCAN relaxation of the perfect cell in VASP, with core levels (180 atoms): 632 s on 16 vCPUs (AMD EPYC).", "r²SCAN single point in VASP, and its Bader charges in critic2, 2 runs (178 to 180 atoms): 311 to 389 s each on 16 vCPUs (Intel Xeon).", "r²SCAN single points without a core hole and with each, in VASP, from a semilocal warm-up, 4 runs (178 to 180 atoms): 908 to 1,580 s each on 16 vCPUs (AMD EPYC, Intel Xeon).", "HSE06 single point without a core hole, in VASP, from a semilocal warm-up, 2 runs (178 to 180 atoms): 2,012 to 2,858 s each on 16 vCPUs (AMD EPYC).", "HSE06 single point with a core hole, in VASP, from a semilocal warm-up, 6 runs (178 to 180 atoms): 2,060 to 3,152 s each on 16 vCPUs (AMD EPYC).", "PBEsol single points without a core hole and with each, in VASP, from a semilocal warm-up, 4 runs (178 to 180 atoms): 298 to 912 s each on 16 vCPUs (AMD EPYC).", "PBEsol single point without a core hole, in VASP, from a semilocal warm-up (180 atoms): 259 s on 16 vCPUs (AMD EPYC)."]}